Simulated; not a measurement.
{"material": "amorphous Ge₃₀Se₄₂Te₂₈", "family": "selector and phase-change alloys", "design": {"base": "Se", "second": "Te", "second_percent": 28, "third": "Ge", "third_percent": 30, "fourth": null, "fourth_percent": 0}, "nominal_atomic_percent": {"Ge": 30.0, "Se": 42.0, "Te": 28.0}, "method": "One cell of this glass, which learned potentials quenched from the melt and DFT then relaxed. One cell's values scatter about the glass's. The melts were cooled under a load, which was chosen to bring six trial glasses near their measured densities. So fast a quench leaves more disorder than a real glass has, and the composition may really crystallise or unmix. VASP then calculated the cells in r²SCAN+rVV10 at one k-point, without spin. A cell counts as relaxed if no force is over 0.15 eV/Å. A learned potential proposes how the ions follow a strain or a field, and directions in which it slides are pinned. That can leave one cell's modulus a fifth too high. The moduli are Voigt's averages, an upper bound. Neighbours are counted within 0.4 Å of the sum of their covalent radii but not across four-membered rings, and their means are over the atoms. The mean bond length averages each kind of bond's median. The formation energy is from the elements' crystals and molecules, whose runs had their own cutoff and k-meshes, with no correction. The electrons' responses are plain r²SCAN's. The spectrum is of independent electrons on a finer mesh, with the empty bands raised by HSE06's shift. Tauc's line is fitted where α is 100,000 to 400,000 per cm. The index is at 1550 nm, from that spectrum alone. The index leaves out the defects' absorption, below the Tauc gap or under 0.25 eV in r²SCAN. A nearly gapless cell's index can be a fifth from the others'.", "check_against_measurements": {"summary": "Against measurements on chalcogenide films and glasses, this method's mean error, and its root-mean-square error in a change, were: density 3% low and 4% (32 cases, and 1 with no value); Young's modulus 14% low and 20% (32 cases); index 7% high and 11% (18 cases); dielectric constant κ 4% high and 24% (8 cases, and 2 with no value); Tauc gap 22% low and 29% (27 cases). Over amorphous materials of all sorts, they were 1% high and 2% for 50 bond lengths, and 1% high and 13% for 53 coordination numbers. Between like materials the Tauc gap did no better than predicting no change. There were too few cases to judge dielectric constant κ. No formation energy or thermal conductivity was compared.", "properties": {"density": {"bar": "met", "least_change_taken_as_resolved": "10%"}, "Young's modulus": {"bar": "missed, with an error in a change of 20%, against a bar of 13% and 44% for predicting no change", "least_change_taken_as_resolved": "22%"}, "refractive index": {"bar": "missed, with an error in a change of 11%, against a bar of 3.5% and 22% for predicting no change", "least_change_taken_as_resolved": "13%"}, "mean bond length": {"bar": "missed, with an error in a change of 2.7% among films, against a bar of 2% and 22% for predicting no change", "least_change_taken_as_resolved": "4%"}, "mean coordination number": {"bar": "missed, with an error in a change of 13% (15% among films), against a bar of 10% and 69% for predicting no change", "least_change_taken_as_resolved": "17%"}}, "failed": {"Tauc gap, between like materials": "an error in a change of 29%, against a bar of 9% and 24% for predicting no change"}}, "atoms_in_the_cell": {"Ge": 30, "Se": 42, "Te": 28}, "density_g_per_cm3": 4.763, "youngs_modulus_gpa": 17.573, "mean_coordination": 2.6, "mean_bond_length_angstrom": 2.498, "formation_energy_ev_per_atom": -0.095, "static_dielectric_constant": 13.349, "refractive_index": 3.143, "tauc_gap_ev": 1.046, "bulk_modulus_gpa": 13.335, "shear_modulus_gpa": 6.862, "electronic_dielectric_constant": 8.959, "hse06_gap_between_levels_at_gamma_ev": 1.101, "failures": [], "structure_from_the_learned_potential": {"cubic_cell_side_angstrom": 14.615, "positions_angstrom": {"Ge": [[7.555, 8.373, 11.61], [4.837, 9.596, 0.726], [10.123, 2.099, 2.273], [6.123, 0.922, 11.104], [8.005, 3.866, 1.24], [8.104, 9.875, 2.13], [8.703, 4.281, 4.966], [5.582, 12.5, 3.045], [1.46, 14.052, 7.109], [0.164, 14.376, 13.046], [0.274, 7.777, 8.388], [3.946, 9.252, 4.792], [11.069, 9.255, 2.978], [11.069, 4.678, 8.526], [3.729, 7.716, 10.707], [7.548, 12.391, 11.112], [11.832, 6.688, 5.656], [2.907, 10.031, 10.688], [2.124, 1.984, 8.773], [1.903, 8.443, 13.532], [14.058, 10.65, 12.228], [2.026, 12.617, 0.497], [13.591, 1.33, 1.578], [9.189, 14.175, 11.67], [11.971, 13.202, 11.318], [4.325, 9.384, 7.739], [2.793, 0.376, 3.545], [4.803, 1.699, 6.341], [4.676, 4.393, 10.283], [7.721, 2.846, 8.375]], "Se": [[4.423, 14.273, 1.9], [14.114, 14.124, 10.813], [9.975, 2.442, 8.025], [6.389, 4.617, 14.396], [2.46, 14.355, 13.43], [7.825, 1.611, 2.03], [10.503, 2.8, 4.544], [10.829, 13.771, 13.326], [5.446, 13.338, 11.722], [6.64, 0.741, 8.759], [4.37, 2.362, 11.692], [7.883, 10.536, 12.562], [5.497, 7.344, 12.287], [9.107, 9.685, 4.314], [7.137, 4.527, 9.905], [7.713, 8.064, 9.271], [2.42, 10.013, 6.452], [6.715, 3.567, 6.261], [13.701, 1.718, 13.854], [3.821, 3.471, 7.962], [2.849, 13.315, 5.275], [8.076, 1.546, 12.288], [11.537, 0.225, 2.151], [2.927, 14.352, 8.958], [10.093, 9.674, 0.823], [0.654, 10.502, 10.152], [4.124, 7.108, 8.474], [14.123, 8.795, 13.684], [10.603, 14.252, 9.745], [5.974, 9.295, 6.025], [7.369, 12.076, 1.548], [10.317, 3.8, 0.632], [0.556, 1.649, 6.988], [2.974, 10.549, 12.978], [7.701, 5.348, 3.133], [3.834, 10.79, 2.905], [6.497, 8.2, 1.913], [4.607, 11.065, 9.403], [11.963, 10.82, 11.156], [14.138, 12.298, 14.108], [3.4, 7.025, 4.187], [3.022, 7.815, 0.885]], "Te": [[13.078, 3.071, 10.437], [9.419, 6.232, 6.657], [9.404, 9.857, 8.641], [13.088, 10.819, 3.528], [12.473, 7.368, 9.505], [6.266, 13.289, 5.453], [10.663, 12.271, 5.513], [12.691, 5.5, 11.786], [0.522, 14.035, 2.547], [12.375, 14.356, 6.307], [12.958, 4.415, 6.361], [13.917, 3.584, 2.841], [0.47, 9.214, 2.425], [1.24, 2.827, 11.073], [4.682, 3.846, 1.788], [2.546, 3.018, 0.297], [7.771, 12.027, 8.525], [8.753, 14.202, 4.874], [14.027, 12.478, 7.471], [0.623, 4.904, 0.816], [0.848, 7.162, 4.297], [11.753, 6.74, 3.075], [1.84, 6.416, 11.856], [12.826, 8.799, 6.817], [3.146, 2.793, 4.357], [9.928, 4.919, 11.491], [9.368, 7.142, 13.079], [0.736, 5.325, 7.333]]}}, "structure_relaxed_by_dft": {"cubic_cell_side_angstrom": 14.677, "positions_angstrom": {"Ge": [[7.742, 8.48, 11.648], [4.792, 9.673, 0.866], [10.316, 2.054, 2.2], [6.131, 0.876, 11.119], [8.226, 4.079, 1.353], [8.044, 9.89, 2.329], [8.936, 3.894, 4.894], [5.512, 12.555, 3.17], [1.346, 14.178, 7.263], [0.142, 14.417, 13.089], [0.263, 7.728, 8.568], [3.9, 9.271, 4.836], [11.096, 9.309, 3.033], [10.918, 4.647, 8.485], [3.896, 7.839, 10.779], [7.654, 12.455, 11.066], [11.865, 6.784, 5.736], [3.009, 10.116, 10.733], [1.988, 2.062, 8.994], [1.99, 8.549, 13.586], [14.2, 10.722, 12.232], [2.114, 12.75, 0.527], [13.581, 1.271, 1.541], [9.263, 14.275, 11.568], [12.059, 13.233, 11.259], [4.366, 9.449, 7.776], [2.716, 0.335, 3.633], [4.549, 1.602, 6.569], [4.658, 4.324, 10.368], [7.53, 2.744, 8.148]], "Se": [[4.346, 14.282, 1.947], [14.24, 14.137, 10.834], [9.827, 2.406, 7.876], [6.481, 4.74, 14.627], [2.448, 14.476, 13.48], [7.946, 1.874, 2.335], [11.21, 2.758, 4.273], [10.88, 13.814, 13.238], [5.533, 13.326, 11.756], [6.534, 0.639, 8.778], [4.409, 2.296, 11.784], [8.222, 10.651, 12.519], [5.667, 7.488, 12.345], [9.16, 9.647, 4.45], [7.051, 4.473, 9.707], [7.934, 8.061, 9.33], [2.373, 9.929, 6.542], [6.419, 3.182, 6.078], [13.67, 1.645, 13.891], [3.698, 3.489, 8.129], [2.645, 13.337, 5.379], [8.119, 1.558, 12.218], [11.56, 0.055, 1.942], [2.775, 14.477, 9.153], [9.981, 9.692, 0.933], [0.752, 10.561, 10.17], [4.252, 7.184, 8.557], [14.258, 8.843, 13.664], [10.716, 14.303, 9.648], [5.964, 9.387, 6.013], [7.354, 12.106, 1.735], [10.405, 3.646, 0.416], [0.511, 1.734, 7.128], [3.08, 10.652, 13.021], [8.303, 5.573, 3.171], [3.704, 10.894, 3.04], [6.355, 8.274, 2.189], [4.672, 11.161, 9.408], [12.11, 10.836, 11.13], [14.206, 12.317, 14.128], [3.351, 7.086, 4.137], [3.016, 7.89, 0.916]], "Te": [[12.992, 2.981, 10.507], [9.477, 6.129, 6.589], [9.579, 9.891, 8.673], [13.035, 10.981, 3.548], [12.474, 7.331, 9.561], [6.205, 13.481, 5.531], [10.672, 12.461, 5.339], [12.544, 5.438, 11.813], [0.49, 14.062, 2.52], [12.457, 14.495, 6.113], [12.982, 4.513, 6.449], [13.864, 3.583, 2.725], [0.35, 9.347, 2.406], [1.006, 2.895, 11.255], [4.913, 3.989, 1.975], [2.851, 3.012, 0.427], [7.881, 11.997, 8.492], [8.679, 14.437, 4.935], [13.924, 12.665, 7.626], [0.801, 4.773, 0.734], [0.791, 7.29, 4.239], [12.007, 6.849, 3.145], [2.016, 6.529, 11.905], [12.98, 8.847, 6.917], [3.085, 2.729, 4.428], [9.783, 5.004, 11.361], [9.367, 7.088, 13.2], [0.75, 5.347, 7.309]]}}, "run_times": ["melt and quench on a learned NEP in LAMMPS, and an anneal on PET-MAD-S 1.6, 6 runs (100 atoms): 816 to 1,136 s each on 4 vCPUs (AMD EPYC, Intel Xeon).", "r²SCAN+rVV10 relaxation in VASP, 6 runs (100 atoms): 544 to 1,751 s each on 16 vCPUs (AMD EPYC, Intel Xeon).", "r²SCAN response to a field in VASP, 4 runs (100 atoms): 1,873 to 3,301 s each on 16 vCPUs (AMD EPYC).", "r²SCAN+rVV10 force constants in VASP, 4 runs (100 atoms): 467 to 850 s each on 16 vCPUs (AMD EPYC, Intel Xeon).", "r²SCAN+rVV10 elastic constants in VASP, 6 runs (100 atoms): 716 to 2,013 s each on 16 vCPUs (AMD EPYC, Intel Xeon).", "HSE06 levels in VASP, 4 runs (100 atoms): 177 to 261 s each on 16 vCPUs (AMD EPYC, Intel Xeon).", "r²SCAN optical spectrum in VASP, 4 runs (100 atoms): 427 to 815 s each on 16 vCPUs (AMD EPYC)."]}